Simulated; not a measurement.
{"formula": "YMg3Ni", "space_group": "P2_1/m", "property": "optical response and colour of a metal", "method": {"name": "r²SCAN", "program": "dft", "known_error": "In our tests on 21 metals, its reflectance near 633 nm missed the measured one by 4 percentage points in the median, but by 19 to 28 in copper, TiN and AuAl₂, and in an earlier test by 38 in VN."}, "notes": ["The spectrum is that of independent particles, without local fields or spin–orbit coupling. The free electrons' damping isn't calculated, but taken as 0.1 eV. The transitions between bands are smeared by 0.1 eV, and their lifetimes, which would smooth peaks and dips, are left out.", "A reflectance is a flat surface's at normal incidence, and the colour is that of its mirror reflection in daylight. They and ε are means over polarisations. The film is free-standing and has that mean ε, and the sunlight is AM1.5G. The sphere is far smaller than the wavelength, and a value for a range is a mean over photon energy.", "The lowest plasmon is taken as the first energy at which ε₁ rises through zero with an ε₂ under 2, or under 5 if that zero is sharp. The strongest peak of energy loss can lie far higher. Over 8 eV ε₁ often grazes zero, so the plasmon can be many eV wide, and another zero could have counted. Its energy hasn't been tested against measurement."], "values": {"unscreened_plasma_energy_of_free_electrons_eV": 3.47, "least_unscreened_plasma_energy_over_polarisations_eV": 3.02, "polarisation_of_plasmon_and_onset": "in the direction in which the crystal conducts best", "lowest_plasmon_eV": 11.93, "interband_onset_eV": null, "reflectance_percent": {"450 nm": 62, "550 nm": 65, "633 nm": 64, "650 nm": 64}, "permittivity_at_633_nm": {"ε1": -8.8, "ε2": 20}, "interband_ε2": {"0.5 eV": 103, "0.75 eV": 64, "1 eV": 49, "1.25 eV": 33, "1.5 eV": 26, "2 eV": 19, "3 eV": 10, "5 eV": 3.5}, "plasmonic_quality_−ε1/ε2_at_633_nm": 0.45, "colour_CIELAB": {"L*": 84, "a*": -1, "b*": 1, "C*": 1}, "sunlight_absorbed_by_an_opaque_piece_percent": 33, "daylight_through_a_10_nm_film_percent": 23, "width_of_hyperbolic_range_eV": 0.0, "absorption_of_a_small_sphere_in_water_um2_per_um3": {"400 to 700 nm": 17, "700 to 1350 nm": 4.4}, "mean_interband_ε2_from_800_to_2500_nm": 50}, "structure": {"cell": {"a": 5.256, "b": 5.79, "c": 7.227, "beta": 105.26}, "sites": [["Y", "2e", 0.1131, 0.25, 0.4047], ["Mg", "2e", 0.0084, 0.25, 0.896], ["Mg", "4f", 0.4795, 0.5021, 0.7898], ["Ni", "2e", 0.6659, 0.25, 0.5338]], "relaxed_in": "r²SCAN", "starting_structure": "a calculated one from the Alexandria database"}, "ground_state": {"method": "r²SCAN", "program": "dft", "energy_above_hull_meV_per_atom": 22, "magnetic_order": "none"}, "notes_on_the_results": {"notes": ["The free electrons' plasma energy is 3.47 eV (4.0 at 17° from c, 3.3 along b and 3.0 at 32° from a). The plasmon is given for light polarised in the direction in which the crystal conducts best. With the transitions between bands, the lowest plasmon lies at 11.93 eV, where that polarisation's ε₁ rises through zero and ε₂, with the free electrons' part, is 0.46.", "For light polarised in the direction in which the crystal conducts best, the ε₂ of the transitions between bands is already over 1 at 0.3 eV, the lowest energy that is looked at, so no onset is given. A clear window, in which it stays under 1 just above the plasmon, is looked for only where the plasmon lies under 5 eV.", "At 633 nm, depending on the polarisation, the reflectance runs from 61 to 65%, a contrast of 4 points.", "The absorption of a small sphere of it in water has no strong, clear peak between 0.5 and 5 eV, but rises to 150 μm² per μm³ by 5 eV. The sphere's plasmon needs ε₁ near −3.5 and a small ε₂.", "From 0.3 eV, the lowest energy that is looked at, to 0.39 eV, ε₁ is negative for one polarisation and positive for another. But to count as hyperbolic it has to be larger in size than ε₂ in both, and no such range is 0.05 eV wide. Within that stretch it comes nearest at 0.32 eV, where ε is −51 + 166i at 14° from c and 11 + 159i at 30° from a."]}, "run_times": {"this_property": ["r²SCAN single point with independent-particle optics (10 atoms, 280 k-points, 140-point k-mesh for the optics, 141 bands, k·p interpolation between the k-points): 93 s on 4 vCPUs (AMD EPYC)."]}}